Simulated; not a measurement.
{"step": "the N vacancy + H₂ → 2 H on its cations, in a cell of charge +1", "site": "a vacancy of N", "place": "1.5 Å into the amorphous Si₃N₄ from interface 1, the Ga face, (0001), of GaN under Si₃N₄", "stack": "Si₃N₄ on the polar faces of GaN", "series": ["the reactions of one N vacancy (at N240, a vacancy of N) in a stack of Si₃N₄ on the polar faces of GaN, by the reagent", "the step the N vacancy + H₂ → 2 H on its cations, in a cell of charge +1, at the N vacancy of amorphous Si₃N₄ in a stack of Si₃N₄ on the polar faces of GaN, by its depth at interface 1, the Ga face, (0001), of GaN under Si₃N₄", "the N vacancy + H₂ → 2 H on its cations, in a cell of charge +1, at the vacancy that N240 leaves in a stack of Si₃N₄ on the polar faces of Al₀.₂₅Ga₀.₇₅N, and in stacks of the same bonding, by the channel's share of Al"], "model": "The clean cell has 292 atoms and is 11.5 × 11.5 Å in the plane. It repeats 12 Å of GaN and 11 Å of amorphous Si₃N₄, with no vacuum. In the plane the GaN has r²SCAN's lattice constant (a = 3.184 Å). The film is one small network of about 3.0 g/cm³, which stands in for the glass. 10% of its atoms are H, which its band edges and permittivity leave out. Interface 1 has 13 Ga–N bonds to the film. Interface 2 has seven N–Si bonds to the film, with three threefold N atoms left unbonded to it. Both faces' bonding was chosen by counting electrons, to fill every bond and to offset the crystal's polarisation. In r²SCAN the highest filled level, which lies mostly on N in the film, is 0.4 eV over the channel's valence edge. The cell has one twofold N atom, five fourfold N atoms and one fivefold Si atom. The cell is one of 48 networks that were annealed by switching bonds under a model of springs, with 21 H atoms on chosen sorts of site. The learned potential PET-MAD relaxed the lowest, and r²SCAN chose among eight for a low energy, a clean gap, a small field in the channel and a usual density. The cell was aged until 47 anneals and pushes with PET-MAD proposed nothing that r²SCAN put 0.01 eV lower. r²SCAN then relaxed its atoms and its period. A real interface has many local structures, and this is only one.", "method": "Plane-wave PAW DFT in our DFT code, with waves that fade out about a cutoff of 510 eV and end at 561, the one k-point (¼, ¼, ¼) and 0.01 eV of Gaussian smearing. A model of springs sketched routes for this step, with its possible partners and the sides from which they meet. PET-MAD and another learned potential followed those, and proposed 3 routes. The meta-GGA r²SCAN took a single point at each one's top, and relaxed the ends of each, with all atoms free in a fixed lattice. It ran a climbing-image nudged elastic band of five inner images on 1 of them. The screened hybrid HSE06 then relaxed that route's ends and band again. The values in the double range-separated hybrid HISS are single points on HSE06's structures. A charge's periodic images are removed by this study's own solution of Komsa and Pasquarello's model for layered dielectrics. A band edge is the bulk's in the same functional, lined up by the potential in its layer. Every functional's start, top and end were solved with a search for lower electronic states. This is one step at one site of one model, and another mechanism can be lower. The energies have no vibrations, tunnelling or temperature.", "known_errors": "Against 10 measured activation energies of H₂'s reaction with dangling bonds and of the H's loss, with zero-point terms, HSE06 was 0.35 eV off on average (16% of their size). That missed our marks, but beat predicting no change between like cases. The others' mean misses were: HISS 0.36 eV (17%), r²SCAN 0.39 eV (18%). At the Si and Ge of a channel, its barriers counted from H₂ in the gas were on average 0.33 eV too low (21%), and its energies to free an H atom 0.48 eV too high (18%). Some of the measured barriers count from H₂ dissolved in the oxide, which could move that first error by 0.1 eV (6%) either way. Those are all in Si, SiGe, SiC or SiO₂, and no other material's, passivant's or step's energy was checked. In 162 cases drawn at random, a wider search from another seed found a top over 0.1 eV lower in r²SCAN for 11, by up to 1.05 eV (65% of its barrier). In 124 cases, VASP's r²SCAN barrier on the same structures differed by 0.01 eV on average (0.9%).", "notes": ["In HSE06 and r²SCAN the step between the relaxed ends differs from its name, as Si218–Si229 also breaks and Si229–H294 also forms."], "conventions": "The reaction energy is the end's less the start's. Each is this route's own local minimum, with the reactants or the products side by side, and their lowest form can lie well under it. Atoms keep their numbers in the clean stack, but for added ones and the site's own H, which follow those, and z runs across the layers. Each near atom is given in one periodic image, so a bond may cross the cell's edge. An IAO charge is an atom's charge in our DFT code's intrinsic atomic orbitals. This thin cell's gap is wider than the bulk's, so it can hold a carrier on atoms that it would leave in a thick layer.", "bonds_in_HSE06": {"broken": ["Si218–Si229", "H293–H294"], "formed": ["Ga142–H293", "Si218–H294", "Si229–H293", "Si229–H294"]}, "barrier_eV": {"HSE06": 0.61, "HISS": 0.69, "r²SCAN": 0.48}, "reverse_barrier_eV": {"HSE06": 1.0, "HISS": 1.06, "r²SCAN": 0.98}, "reaction_energy_eV": {"HSE06": -0.39, "HISS": -0.38, "r²SCAN": -0.5}, "agreement_of_the_functionals": {"spread_of_the_barrier": "0.21 eV, or 34% of HSE06's barrier", "all_give_the_reaction_energy_one_sign": true}, "paths": {"HSE06": {"distance_along_it_angstrom": [0.0, 0.87, 1.03, 1.57, 2.48, 3.2, 3.93], "uncorrected_energy_eV": [0.0, 0.1, 0.1, 0.11, 0.6, -0.1, -0.4], "lengths_angstrom": {"Ga142–H293": [2.13, 2.09, 2.1, 2.0, 1.67, 1.6, 1.8], "Si218–Si229": [2.42, 2.43, 2.43, 2.43, 2.67, 2.92, 2.93], "Si218–H294": [3.24, 2.77, 2.85, 2.57, 2.08, 1.73, 1.62], "Si229–H293": [2.34, 2.39, 2.39, 2.31, 2.22, 2.1, 1.68], "Si229–H294": [2.31, 2.12, 2.13, 2.12, 1.64, 1.51, 1.6], "H293–H294": [0.77, 0.77, 0.76, 0.77, 1.02, 1.74, 2.01]}}, "r²SCAN": {"distance_along_it_angstrom": [0.0, 0.12, 1.2, 2.09, 2.59, 3.62, 4.91], "uncorrected_energy_eV": [0.0, 0.01, 0.0, 0.09, 0.08, 0.47, -0.51], "lengths_angstrom": {"Ga142–H293": [2.12, 2.1, 2.1, 2.06, 2.01, 1.66, 1.77], "Si218–Si229": [2.41, 2.42, 2.41, 2.43, 2.42, 2.67, 2.94], "Si218–H294": [3.27, 3.18, 3.53, 2.76, 2.66, 2.09, 1.62], "Si229–H293": [2.35, 2.38, 2.32, 2.41, 2.33, 2.23, 1.7], "Si229–H294": [2.33, 2.26, 2.33, 2.11, 2.12, 1.63, 1.59], "H293–H294": [0.76, 0.77, 0.76, 0.77, 0.77, 1.03, 2.01]}}}, "hydrogen's_vibrations_in_r²SCAN": {"moving_atoms_with_all_others_held": ["H293", "H294"], "harmonic_modes_per_cm": {"start": [326, 339, 497, 788, 838, 4031], "top": ["154i", 459, 872, 978, 1604, 1758], "end": [691, 749, 967, 1152, 1467, 1996]}, "zero_point_energy_to_add_eV": {"barrier": {"H": -0.071, "D": -0.05}, "reverse_barrier": {"H": -0.084, "D": -0.059}, "reaction_energy": {"H": 0.013, "D": 0.009}}}, "rates": {"about": "Estimates as (kT/h) exp(−barrier/kT), with any zero-point term above, and with no entropy or tunnelling. They are for atoms that already lie as at that end, so the supply of a reactant isn't in them. A barrier under 0.15 eV has none, nor has a path with no top between its ends, or an end that is held or that lies over a dip. The isotope ratio is from the harmonic partition functions of the modes above. An error of 0.1 eV is a factor of 18 at 125 °C, and of 6 at 400 °C.", "forward at 125 °C": {"log10_per_second": {"HSE06": 6.1, "HISS": 5.1, "r²SCAN": 7.7}, "spread_in_decades": 2.6, "rate_over_that_with_D_for_every_moving_H": 2.7}, "forward at 400 °C": {"log10_per_second": {"HSE06": 9.1, "HISS": 8.5, "r²SCAN": 10.1}, "spread_in_decades": 1.6, "rate_over_that_with_D_for_every_moving_H": 2.2}, "reverse at 125 °C": {"log10_per_second": {"HSE06": 1.3, "HISS": 0.6, "r²SCAN": 1.6}, "spread_in_decades": 1.0, "rate_over_that_with_D_for_every_moving_H": 2.1}, "reverse at 400 °C": {"log10_per_second": {"HSE06": 6.3, "HISS": 5.8, "r²SCAN": 6.4}, "spread_in_decades": 0.6, "rate_over_that_with_D_for_every_moving_H": 1.6}}, "electrons_in_HSE06": {"gap of GaN, eV": 3.21, "start": {"iao_charges": {"H293": 0.07, "H294": 0.06, "Si229": 0.98, "Si218": 1.17, "Ga142": 0.89}, "localised orbitals over the valence edge of GaN": [{"eV": 4.52, "spin": "both", "filling": 0.0, "largest_shares": {"Si229": 0.1, "Si218": 0.07, "Si194": 0.03, "H154": 0.03}}]}, "top": {"iao_charges": {"H293": -0.12, "H294": 0.05, "Si229": 1.13, "Si218": 1.29, "Ga142": 0.78}, "localised orbitals over the valence edge of GaN": [{"eV": 3.74, "spin": "both", "filling": 0.0, "largest_shares": {"Si218": 0.07, "H294": 0.06, "H293": 0.05, "Ga142": 0.05}}]}, "end": {"iao_charges": {"H293": -0.2, "H294": -0.19, "Si229": 1.3, "Si218": 1.41, "Ga142": 0.84}, "localised orbitals over the valence edge of GaN": [{"eV": 3.61, "spin": "both", "filling": 0.0, "largest_shares": {"Si229": 0.11, "H293": 0.1, "Ga142": 0.09, "H294": 0.07}}]}}, "ends_in_HSE06": {"start": [{"atom": "H293", "bonds_angstrom": {"H294": 0.767}}, {"atom": "H294", "bonds_angstrom": {"H293": 0.767}}, {"atom": "Si229", "bonds_angstrom": {"N291": 1.735, "N285": 1.758, "N242": 1.787, "Si218": 2.416}, "bond_angles_degrees": [89.2, 90.4, 94.5, 100.6, 127.0, 140.8]}, {"atom": "Si218", "bonds_angstrom": {"N276": 1.731, "N269": 1.734, "N153": 1.871, "Si229": 2.416}, "bond_angles_degrees": [93.7, 106.0, 108.7, 111.6, 114.5, 121.4]}, {"atom": "Ga142", "bonds_angstrom": {"N121": 1.875, "N126": 1.887, "N135": 1.893}, "bond_angles_degrees": [117.4, 117.6, 119.9]}], "end": [{"atom": "H293", "bonds_angstrom": {"Si229": 1.682, "Ga142": 1.799}, "bond_angles_degrees": [168.4]}, {"atom": "H294", "bonds_angstrom": {"Si229": 1.596, "Si218": 1.62}, "bond_angles_degrees": [131.4]}, {"atom": "Si229", "bonds_angstrom": {"H294": 1.596, "H293": 1.682, "N291": 1.708, "N242": 1.752, "N285": 1.812}}, {"atom": "Si218", "bonds_angstrom": {"H294": 1.62, "N269": 1.687, "N276": 1.687, "N153": 1.813}, "bond_angles_degrees": [84.4, 102.6, 105.1, 111.2, 118.4, 124.7]}, {"atom": "Ga142", "bonds_angstrom": {"H293": 1.799, "N121": 1.908, "N135": 1.924, "N126": 1.938}, "bond_angles_degrees": [103.6, 105.3, 110.3, 111.3, 111.9, 113.8]}]}, "near_atoms_in_HSE06_angstrom": {"start": {"H294": [-1.24, 0.46, -0.55], "H293": [-0.94, 1.16, -0.61], "Si229": [-0.23, 0.49, 1.52], "Si218": [1.01, -1.45, 0.79], "Ga142": [-0.63, 0.38, -2.57], "N276": [-0.03, -2.44, -0.17], "N291": [-0.14, 2.23, 1.52], "N242": [-1.99, 0.61, 1.77], "N153": [2.6, -1.06, -0.11], "H154": [2.89, -0.14, 0.25], "N126": [0.71, -0.92, -2.78], "H160": [1.63, 2.6, -0.56], "N285": [0.0, 0.16, 3.23], "Si211": [-1.62, -2.93, 0.35], "N269": [1.47, -1.9, 2.4], "N253": [-2.9, -1.98, -0.33], "H159": [-1.54, 3.13, -0.63], "N121": [-0.17, 2.17, -2.87], "N135": [-2.45, -0.1, -2.79], "H156": [-3.52, 1.06, 0.46], "Si194": [-1.8, 2.29, 2.26], "Si197": [-1.68, 0.3, 3.45], "Si203": [1.28, 2.78, 2.33], "Si205": [1.22, -0.75, 3.84], "Ga136": [-1.51, 3.41, -2.17], "Si200": [4.08, -2.19, 0.29], "Si213": [3.07, -1.95, 3.05], "Ga111": [0.74, -0.96, -4.8], "Ga106": [-0.16, 2.17, -4.83], "Ga120": [-2.43, -0.16, -4.81], "N97": [-0.62, 0.34, -5.37]}, "top, those over 0.1 Å from the start": {"H294": [0.0, 0.0, 0.0], "H293": [-0.61, 0.46, -0.68], "Si218": [1.08, -1.6, 0.77], "Ga142": [-0.63, 0.39, -2.34]}, "end, those over 0.1 Å from the start": {"H294": [0.81, -0.14, 0.7], "H293": [-0.73, 0.51, -0.42], "Si229": [-0.47, 0.64, 1.24], "Si218": [1.2, -1.71, 0.73], "Ga142": [-0.64, 0.4, -2.21], "N291": [-0.23, 2.31, 1.52], "N242": [-2.16, 0.72, 1.71], "N153": [2.7, -1.18, -0.14], "H154": [2.92, -0.25, 0.25], "N285": [-0.09, 0.04, 2.9], "Si194": [-1.87, 2.35, 2.3], "Si197": [-1.72, 0.28, 3.34], "Si205": [1.15, -0.74, 3.69]}}, "run_times": ["r²SCAN relaxation in our DFT code (292 atoms): 60 s on 16 vCPUs (AMD EPYC).", "r²SCAN single point with a search for lower states in our DFT code, 4 runs (292 to 293 atoms): 124 to 959 s each on 16 vCPUs (AMD EPYC, Intel Xeon).", "sketches of the reaction's routes from a model of springs: 4 s on 2 vCPUs (AMD EPYC).", "searches for saddles and their ends with a learned potential, and not DFT (293 atoms): 42 s on one shared H100.", "r²SCAN single point in our DFT code, 3 runs (293 atoms): 45 to 73 s each on 16 vCPUs (AMD EPYC, Intel Xeon 6975P-C).", "r²SCAN relaxation of a reaction's end in our DFT code, 6 runs (293 atoms): 123 to 265 s each on 16 vCPUs (AMD EPYC, Intel Xeon).", "search of the reaction's routes with the learned potential PET-MAD (293 atoms): 1,643 s on 16 vCPUs (AMD EPYC).", "r²SCAN elastic band in our DFT code (293 atoms): 2,964 s on 16 vCPUs (Intel Xeon).", "HSE06 relaxation in our DFT code (292 atoms): 520 s on 16 vCPUs (AMD EPYC).", "HSE06 single point with a search for lower states in our DFT code (292 atoms): 599 s on 32 vCPUs (AMD EPYC).", "HSE06 relaxation of a reaction's end in our DFT code, 2 runs (293 atoms): 446 to 639 s each on 16 vCPUs (AMD EPYC, Intel Xeon).", "HSE06 elastic band in our DFT code (293 atoms): 114 s on one H100.", "HSE06 single point with a search for lower states in our DFT code, 3 runs (293 atoms): 39 to 42 s each on one H100.", "HISS single point with a search for lower states in our DFT code, 3 runs (293 atoms): 60 to 71 s each on one H100.", "HISS single point with a search for lower states in our DFT code (292 atoms): 620 s on 32 vCPUs (AMD EPYC).", "r²SCAN displacements of hydrogen in our DFT code, 3 runs (293 atoms): 359 to 747 s each on 16 vCPUs (AMD EPYC, AMD EPYC 9R45, Intel Xeon)."]}